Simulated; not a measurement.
{"formula": "Ba2Pd3Ga4Ge", "space_group": "P-4m2", "property": "optical response and colour of a metal", "method": {"name": "r²SCAN", "program": "dft", "known_error": "In our tests on 21 metals, its reflectance near 633 nm missed the measured one by 4 percentage points in the median, but by 19 to 28 in copper, TiN and AuAl₂, and in an earlier test by 38 in VN."}, "notes": ["The spectrum is that of independent particles, without local fields or spin–orbit coupling. The free electrons' damping isn't calculated, but taken as 0.1 eV. The transitions between bands are smeared by 0.1 eV, and their lifetimes, which would smooth peaks and dips, are left out.", "A reflectance is a flat surface's at normal incidence, and the colour is that of its mirror reflection in daylight. They and ε are means over polarisations. The film is free-standing and has that mean ε, and the sunlight is AM1.5G. The sphere is far smaller than the wavelength, and a value for a range is a mean over photon energy.", "The lowest plasmon is taken as the first energy at which ε₁ rises through zero with an ε₂ under 2, or under 5 if that zero is sharp. The strongest peak of energy loss can lie far higher. Over 8 eV ε₁ often grazes zero, so the plasmon can be many eV wide, and another zero could have counted. Its energy hasn't been tested against measurement."], "values": {"unscreened_plasma_energy_of_free_electrons_eV": 3.81, "least_unscreened_plasma_energy_over_polarisations_eV": 1.93, "polarisation_of_plasmon_and_onset": "across c", "lowest_plasmon_eV": 11.83, "interband_onset_eV": null, "reflectance_percent": {"450 nm": 50, "550 nm": 64, "633 nm": 67, "650 nm": 67}, "permittivity_at_633_nm": {"ε1": -12, "ε2": 18}, "interband_ε2": {"0.5 eV": 75, "0.75 eV": 50, "1 eV": 40, "1.25 eV": 34, "1.5 eV": 25, "2 eV": 16, "3 eV": 7.8, "5 eV": 4.9}, "plasmonic_quality_−ε1/ε2_at_633_nm": 0.66, "colour_CIELAB": {"L*": 84, "a*": -2, "b*": 12, "C*": 12}, "sunlight_absorbed_by_an_opaque_piece_percent": 35, "daylight_through_a_10_nm_film_percent": 31, "width_of_hyperbolic_range_eV": 0.0, "absorption_of_a_small_sphere_in_water_um2_per_um3": {"400 to 700 nm": 25, "700 to 1350 nm": 4.4}, "mean_interband_ε2_from_800_to_2500_nm": 42}, "structure": {"cell": {"a": 4.511, "c": 10.582}, "sites": [["Ba", "2g", 0, 0.5, 0.2481], ["Pd", "1a", 0, 0, 0], ["Pd", "2g", 0, 0.5, 0.6204], ["Ga", "1c", 0.5, 0.5, 0.5], ["Ga", "1d", 0, 0, 0.5], ["Ga", "2g", 0, 0.5, 0.8693], ["Ge", "1b", 0.5, 0.5, 0]], "relaxed_in": "r²SCAN", "starting_structure": "a calculated one from the Alexandria database"}, "ground_state": {"method": "r²SCAN", "program": "dft", "energy_above_hull_meV_per_atom": 68, "magnetic_order": "none"}, "notes_on_the_results": {"notes": ["The free electrons' plasma energy is 3.81 eV (4.5 across c and 1.9 along c). The plasmon is given for light polarised across c, where the crystal conducts best. With the transitions between bands, the lowest plasmon lies at 11.83 eV, where that polarisation's ε₁ rises through zero and ε₂, with the free electrons' part, is 0.89.", "For light polarised across c, the ε₂ of the transitions between bands is already over 1 at 0.3 eV, the lowest energy that is looked at, so no onset is given. A clear window, in which it stays under 1 just above the plasmon, is looked for only where the plasmon lies under 5 eV.", "At 633 nm, depending on the polarisation, it reflects 66% across c and 69% along c, a contrast of 4 points by the unrounded values.", "The absorption of a small sphere of it in water has no strong, clear peak between 0.5 and 5 eV, but rises to 87 μm² per μm³ by 5 eV. The sphere's plasmon needs ε₁ near −3.5 and a small ε₂.", "From 2.86 eV to 4.19 eV, ε₁ is negative for one polarisation and positive for another, and that is the widest of several such stretches. But to count as hyperbolic it has to be larger in size than ε₂ in both, and no such range is 0.05 eV wide. Within that stretch it comes nearest at 3.00 eV, where ε is −3.3 + 8.3i across c and 1.4 + 7.1i along c."]}, "run_times": {"this_property": ["r²SCAN single point with independent-particle optics (10 atoms, 294 k-points, 147-point k-mesh for the optics, 160 bands, k·p interpolation between the k-points): 1.9 min on 4 vCPUs (AMD EPYC)."]}}